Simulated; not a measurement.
{"formula": "NbFe4Ni15", "space_group": "P4/mmm", "property": "magnetic ground state among collinear orders", "method": {"name": "r²SCAN", "program": "dft", "known_error": "On metals of V to Ni other than oxides and halides in our tests, it told rightly whether a magnet has a net moment or is an antiferromagnet in 82 of 96, made strong magnets' net moments 14% too large on average, and gave moments to 13 of 22 that have no magnetic order. Its competing phases and elements may have used any of our builds. Put on one zero, their energies agreed within 0.13 meV per atom in nine of ten, but about one magnetic run in fifty ended in another state."}, "notes": ["The moments are spins alone, and a site's is that within a sphere whose radius is about 0.4 of its atom's shortest bond.", "A label such as Fe1 counts that element's sites, in the structure's order.", "r²SCAN puts the magnetic metals Cr, Fe and Co too low in energy beside many of their compounds, so one that has been made can seem unstable, most of all where that element is among its competing phases.", "Plain r²SCAN's moments in the antiferromagnetic metals that we tested were about right where the measured ones are large, but 1 to 2 μB too high where those are about 2 μB or less. Plain r²SCAN also gives moments, small or large, to many metals that have no magnetic order."], "caution": "Some of these results are doubtful; see the notes after them.", "values": {"magnetic_order": "antiferromagnetic", "kind_of_order_is_decided_in_this_method": false, "net_moment_μB_per_formula_unit": 0.0, "site_moments_μB": {"Fe1": [3.26, -3.26], "Fe2": [3.22, -3.22], "Ni2": [0.82, -0.82], "Ni3": [0.75, -0.75], "Ni4": [0.77, -0.77], "Ni5": [0.45, -0.45], "Ni6": [0.81, -0.81]}, "list_of_orders": [{"order": "the ground state's order (spins opposed in none of the Fe1–Fe2 pairs at 3.46 Å, none of the Fe2–Fe2 pairs at 3.47 Å, none of the Fe1–Fe1 pairs at 3.55 Å and all at 7.28 Å)", "energy_meV_per_magnetic_atom": -1.8}, {"order": "parallel spins", "energy_meV_per_magnetic_atom": 0}, {"order": "spins opposed in half of the Fe1–Fe2 pairs at 3.46 Å, none of the Fe2–Fe2 pairs at 3.47 Å, none of the Fe1–Fe1 pairs at 3.55 Å and all at 7.28 Å", "energy_meV_per_magnetic_atom": 25}, {"order": "spins opposed in all of the Fe1–Fe2 pairs at 3.46 Å, none of the Fe2–Fe2 pairs at 3.47 Å, none of the Fe1–Fe1 pairs at 3.55 Å and all at 7.28 Å", "energy_meV_per_magnetic_atom": 54}]}, "structure": {"cell": {"a": 3.546, "c": 17.663}, "sites": [["Nb", "1a", 0, 0, 0], ["Fe", "2g", 0, 0, 0.206], ["Fe", "2g", 0, 0, 0.4016], ["Ni", "1c", 0.5, 0.5, 0], ["Ni", "2e", 0, 0.5, 0.5], ["Ni", "2h", 0.5, 0.5, 0.2036], ["Ni", "2h", 0.5, 0.5, 0.4014], ["Ni", "4i", 0, 0.5, 0.105], ["Ni", "4i", 0, 0.5, 0.3029]], "relaxed_in": "r²SCAN", "starting_structure": "a calculated one from the Alexandria database"}, "ground_state": {"method": "r²SCAN", "program": "dft", "energy_above_hull_meV_per_atom": 19}, "notes_on_the_results": {"notes": ["By their coarse meshes of k-points, the list's energies can be several meV off.", "The magnetic order is undecided, since the lowest states are too close to rank with confidence. One of them has a net moment of 21.2 μB per formula unit, and the values are for another. Spins are parallel out to 7.09 Å, and opposed in all of the Ni3–Ni3 pairs at 7.19 Å and in all of the Fe1–Fe1 pairs at 7.28 Å. That leaves out the Ni atoms with smaller moments.", "This is the lowest state found from 29 collinear starts. The list's distances and energies, per magnetic atom, are from rougher runs with fewer k-points, on the structure relaxed from parallel spins. With the full k-points, and relaxed only where that promised a gain, this state lies 1.7 meV per magnetic atom below parallel spins. Relaxing this order promised next to no gain, so its structure is the one to which the parallel start relaxed. The list leaves out further states, from +29 up. The atoms that count as magnetic here are all of the Fe and 2/3 of the Ni."]}}